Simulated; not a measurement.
{"formula": "PdAu2In2", "space_group": "R-3m", "property": "band gap", "method": {"name": "HSE06, without phonons or spin–orbit coupling", "program": "dft", "known_error": "In our tests HSE06 closed several narrow gaps, of up to 0.3 eV, and an optical one of 0.75 eV. A zero can also be false where the real crystal has a lower symmetry."}, "structure": {"cell": {"a": 4.626, "c": 14.889}, "sites": [["Pd", "3a", 0, 0, 0], ["Au", "6c", 0, 0, 0.2013], ["In", "6c", 0, 0, 0.3956]], "relaxed_in": "r²SCAN", "starting_structure": "a calculated one from the Alexandria database"}, "values": {"band_gap_eV": 0.0, "band_gap_with_spin_orbit_eV": null}, "ground_state": {"method": "r²SCAN", "program": "dft", "energy_above_hull_meV_per_atom": 91, "band_gap_eV": 0.0, "band_gap_with_spin_orbit_eV": 0.0, "magnetic_order": "none"}, "notes_on_the_results": {"notes": ["HSE06 with spin–orbit coupling wasn't run, since so plain a metal would have no gap with it either."]}, "run_times": {"this_property": ["HSE06 single point with band energies (5 atoms, 196 k-points, bands at 5 k-points): 18 s on 16 vCPUs (AMD EPYC)."]}}